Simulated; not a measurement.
{"formula": "C8H8ClNO6", "space_group": "P-1", "property": "refractive index and optical absorption", "method": {"name": "r²SCAN+rVV10 by independent particles, moved to HSE06's gap, without excitons, local fields, phonons or spin–orbit coupling", "program": "dft", "known_error": "In our tests on three crystals of molecules or rare-gas atoms the refractive index was 6 to 9% too high, partly because their relaxed cells are denser than the measured ones."}, "notes": ["Local fields, which are strong in a molecule or a molecular ion, would lower the index most along its bonds, and can halve the birefringence, though they hardly changed a carbonate's.", "The onsets rest on HSE06's gap, which is too narrow in such crystals, and leave out excitons, which lower a real edge and so take back much of that error, or reverse it. In our two tests, that gap lay 0.3 and 0.4 eV above the measured edge of absorption.", "Coordinates of k are in the reciprocal axes of the conventional cell.", "The remaining notes are on the crystal's structure and ground state.", "In a crystal of molecules, the gap in r²SCAN+rVV10 was typically 35 to 45% narrower than by G₀W₀ in our tests."], "values": {"refractive_index_at_long_wavelengths": 1.77, "electronic_permittivity": 3.12, "refractive_index_at_589_nm": 1.82, "refractive_index_at_589_nm_by_polarisation": {"at 36° from c": 1.53, "at 40° from b": 1.82, "at 59° from c": 2.09}, "birefringence_at_long_wavelengths": 0.466, "birefringence_at_589_nm": 0.561, "abbe_number": 16, "onset_of_direct_absorption_at_1_per_μm_eV": 4.01, "onset_above_band_gap_eV": 0.46, "onset_of_direct_absorption_at_10_per_μm_eV": 4.04, "direct_absorption_at_589_nm_per_μm": 0, "efficiency_of_an_ideal_solar_cell_0.5_μm_thick_by_direct_absorption_percent": 0.0}, "structure": {"cell": {"a": 4.88, "b": 8.288, "c": 12.155, "alpha": 105.24, "beta": 97.79, "gamma": 96.7}, "sites": [["C", "2i", 0.0061, 0.0096, 0.3284], ["C", "2i", 0.1125, 0.6698, 0.9374], ["C", "2i", 0.1827, 0.0796, 0.7693], ["C", "2i", 0.2088, 0.7473, 0.6596], ["C", "2i", 0.3556, 0.746, 0.0303], ["C", "2i", 0.3845, 0.9099, 0.0893], ["C", "2i", 0.3955, 0.0013, 0.8131], ["C", "2i", 0.4029, 0.8313, 0.7569], ["H", "2i", 0.0449, 0.538, 0.1766], ["H", "2i", 0.1189, 0.2347, 0.456], ["H", "2i", 0.171, 0.9565, 0.3688], ["H", "2i", 0.1678, 0.2105, 0.8087], ["H", "2i", 0.2047, 0.6174, 0.6113], ["H", "2i", 0.2289, 0.9842, 0.0654], ["H", "2i", 0.437, 0.2339, 0.2116], ["H", "2i", 0.5023, 0.6638, 0.0482], ["O", "2i", 0.0791, 0.2572, 0.0877], ["O", "2i", 0.1246, 0.509, 0.8832], ["O", "2i", 0.2482, 0.356, 0.6196], ["O", "2i", 0.3075, 0.5032, 0.39], ["O", "2i", 0.3427, 0.6725, 0.2617], ["O", "2i", 0.4255, 0.8032, 0.4638], ["N", "2i", 0.0129, 0.8284, 0.62], ["Cl", "2i", 0.4546, 0.6544, 0.3745]], "relaxed_in": "r²SCAN+rVV10", "starting_structure": "a measured one from the Crystallography Open Database"}, "ground_state": {"method": "r²SCAN+rVV10", "program": "dft", "energy_above_hull_meV_per_atom": 529, "magnetic_order": "none"}, "notes_on_the_results": {"notes": ["Every transition is moved up by 0.94 eV, which makes the least direct gap 3.93 eV, as in HSE06. The band gap in HSE06 is 3.55 eV, and without phonons nothing is absorbed between the two.", "The transition across r²SCAN+rVV10's least direct gap, at the zone-boundary point k = (0, 0.5, 0), is weak: its Kane energy 2|p|²/m is 0.02 eV, as a mean over polarisations. The first transition at that point whose mean Kane energy is 1 eV or more lies 0.14 eV higher.", "Some polarisation reaches 1 per μm at 4.00 eV, and at 4.19 eV all of them do, a spread of 0.19 eV. The first polarisation lies at 49° from b and the last at 32° from c, 84° apart.", "Up to 11 eV, the mean ε₂, smoothed by 0.1 eV, has peaks of 4.5 at 4.2 eV, 1.7 at 6.5 eV, 0.89 at 7.9 eV and 2.7 at 9.8 eV.", "The remaining notes are on the crystal's structure and ground state.", "Its volume ends 7% smaller than in the measured structure from which it began. The calculation leaves out thermal and zero-point expansion."]}, "run_times": {"this_property": ["HSE06 single point with band energies (48 atoms, 30 k-points, bands at 6 k-points): 19 s on 32 vCPUs (AMD EPYC).", "r²SCAN+rVV10 single point with independent-particle optics (48 atoms, 36 k-points, 202 bands, k·p interpolation between the k-points): 40 s on 16 vCPUs (AMD EPYC).", "r²SCAN+rVV10 single point with independent-particle optics (48 atoms, 36 k-points, 1 k-point for the optics, 67 empty bands): 23 s on 16 vCPUs (AMD EPYC).", "Together these used 27 vCPU-minutes."]}}